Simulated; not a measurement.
{"formula": "C11H20N2O", "space_group": "P2_1", "property": "electric field gradients and quadrupole couplings", "method": {"name": "r²SCAN+rVV10", "program": "dft", "known_error": "In our tests on 74 crystals, 83 quadrupole couplings of various elements lay typically 10% from the measured ones, and within 25% four times in five, though small ones can be far off."}, "notes": ["The gradients are for atoms at rest. Vzz is the tensor's principal value of largest size. A coupling is the size of eQVzz/h, for the isotope's tabulated quadrupole moment Q (Stone, IAEA, INDC(NDS)-0833, 2021). A site's number counts its element's sites in the structure's order.", "Our tests had no ²H, and no ¹⁴N in a molecule. Where water or a CH₃, NH₃ or NH₄ group turns, a measured coupling is an average, and can be far smaller.", "The remaining notes are on the crystal's structure and ground state.", "In a crystal of molecules, the gap in r²SCAN+rVV10 was typically 35 to 45% narrower than by G₀W₀ in our tests."], "caution": "Some of these results are doubtful; see the notes after them.", "structure": {"cell": {"a": 6.067, "b": 8.733, "c": 9.664, "beta": 92.3}, "sites": [["C", "2a", 0.0172, 0, 0.3511], ["C", "2a", 0.0385, 0.3341, 0.6822], ["C", "2a", 0.0733, 0.2178, 0.0935], ["C", "2a", 0.0723, 0.4623, 0.2132], ["C", "2a", 0.1423, 0.7556, 0.6966], ["C", "2a", 0.2414, 0.2827, 0.6063], ["C", "2a", 0.313, 0.2378, 0.0562], ["C", "2a", 0.3118, 0.491, 0.1801], ["C", "2a", 0.3659, 0.5568, 0.6016], ["C", "2a", 0.3747, 0.407, 0.049], ["C", "2a", 0.4329, 0.3927, 0.635], ["H", "2a", 0.0402, 0.014, 0.8661], ["H", "2a", 0.0357, 0.7655, 0.9901], ["H", "2a", 0.03, 0.0975, 0.1033], ["H", "2a", 0.0327, 0.5134, 0.3117], ["H", "2a", 0.0652, 0.0088, 0.4617], ["H", "2a", 0.0686, 0.321, 0.7942], ["H", "2a", 0.1047, 0.7638, 0.3475], ["H", "2a", 0.1573, 0.0393, 0.294], ["H", "2a", 0.202, 0.2824, 0.4944], ["H", "2a", 0.2875, 0.1654, 0.635], ["H", "2a", 0.2902, 0.4593, 0.9583], ["H", "2a", 0.3284, 0.5678, 0.4895], ["H", "2a", 0.3386, 0.1818, 0.9568], ["H", "2a", 0.3371, 0.6146, 0.169], ["H", "2a", 0.4196, 0.1799, 0.1342], ["H", "2a", 0.4185, 0.4522, 0.267], ["H", "2a", 0.4289, 0.8622, 0.4284], ["H", "2a", 0.4882, 0.3856, 0.7445], ["H", "2a", 0.4482, 0.9187, 0.9663], ["H", "2a", 0.4982, 0.6375, 0.627], ["O", "2a", 0.2601, 0.8516, 0.6424], ["N", "2a", 0.0298, 0.2983, 0.2221], ["N", "2a", 0.1734, 0.6003, 0.6791]], "relaxed_in": "r²SCAN+rVV10", "starting_structure": "a measured one from the Crystallography Open Database"}, "values": {"sites": {"C1": {"Vzz_1e21_V_per_m2": 3.03, "asymmetry": 0.17}, "C2": {"Vzz_1e21_V_per_m2": 0.38, "asymmetry": 1.0}, "C3": {"Vzz_1e21_V_per_m2": 2.75, "asymmetry": 0.24}, "C4": {"Vzz_1e21_V_per_m2": 2.74, "asymmetry": 0.34}, "C5": {"Vzz_1e21_V_per_m2": 2.57, "asymmetry": 0.34}, "C6": {"Vzz_1e21_V_per_m2": -0.52, "asymmetry": 0.56}, "C7": {"Vzz_1e21_V_per_m2": 0.44, "asymmetry": 0.83}, "C8": {"Vzz_1e21_V_per_m2": -0.81, "asymmetry": 0.37}, "C9": {"Vzz_1e21_V_per_m2": 2.79, "asymmetry": 0.28}, "C10": {"Vzz_1e21_V_per_m2": -0.34, "asymmetry": 0.79}, "C11": {"Vzz_1e21_V_per_m2": -0.81, "asymmetry": 0.43}, "H1": {"Vzz_1e21_V_per_m2": 2.62, "asymmetry": 0.06, "isotope": "2H", "quadrupole_coupling_size_MHz": 0.181, "highest_NQR_line_MHz": 0.139}, "H2": {"Vzz_1e21_V_per_m2": 2.56, "asymmetry": 0.06, "isotope": "2H", "quadrupole_coupling_size_MHz": 0.177, "highest_NQR_line_MHz": 0.135}, "H3": {"Vzz_1e21_V_per_m2": 2.78, "asymmetry": 0.06, "isotope": "2H", "quadrupole_coupling_size_MHz": 0.192, "highest_NQR_line_MHz": 0.147}, "H4": {"Vzz_1e21_V_per_m2": 2.79, "asymmetry": 0.06, "isotope": "2H", "quadrupole_coupling_size_MHz": 0.193, "highest_NQR_line_MHz": 0.147}, "H5": {"Vzz_1e21_V_per_m2": 2.57, "asymmetry": 0.05, "isotope": "2H", "quadrupole_coupling_size_MHz": 0.177, "highest_NQR_line_MHz": 0.135}, "H6": {"Vzz_1e21_V_per_m2": 2.75, "asymmetry": 0.02, "isotope": "2H", "quadrupole_coupling_size_MHz": 0.19, "highest_NQR_line_MHz": 0.143}, "H7": {"Vzz_1e21_V_per_m2": 2.77, "asymmetry": 0.02, "isotope": "2H", "quadrupole_coupling_size_MHz": 0.191, "highest_NQR_line_MHz": 0.145}, "H8": {"Vzz_1e21_V_per_m2": 2.8, "asymmetry": 0.06, "isotope": "2H", "quadrupole_coupling_size_MHz": 0.193, "highest_NQR_line_MHz": 0.148}, "H9": {"Vzz_1e21_V_per_m2": 2.68, "asymmetry": 0.01, "isotope": "2H", "quadrupole_coupling_size_MHz": 0.185, "highest_NQR_line_MHz": 0.14}, "H10": {"Vzz_1e21_V_per_m2": 2.68, "asymmetry": 0.02, "isotope": "2H", "quadrupole_coupling_size_MHz": 0.185, "highest_NQR_line_MHz": 0.14}, "H11": {"Vzz_1e21_V_per_m2": 2.68, "asymmetry": 0.02, "isotope": "2H", "quadrupole_coupling_size_MHz": 0.185, "highest_NQR_line_MHz": 0.14}, "H12": {"Vzz_1e21_V_per_m2": 2.61, "asymmetry": 0.05, "isotope": "2H", "quadrupole_coupling_size_MHz": 0.181, "highest_NQR_line_MHz": 0.138}, "H13": {"Vzz_1e21_V_per_m2": 2.74, "asymmetry": 0.02, "isotope": "2H", "quadrupole_coupling_size_MHz": 0.19, "highest_NQR_line_MHz": 0.143}, "H14": {"Vzz_1e21_V_per_m2": 2.75, "asymmetry": 0.03, "isotope": "2H", "quadrupole_coupling_size_MHz": 0.19, "highest_NQR_line_MHz": 0.144}, "H15": {"Vzz_1e21_V_per_m2": 2.71, "asymmetry": 0.03, "isotope": "2H", "quadrupole_coupling_size_MHz": 0.187, "highest_NQR_line_MHz": 0.142}, "H16": {"Vzz_1e21_V_per_m2": 2.62, "asymmetry": 0.02, "isotope": "2H", "quadrupole_coupling_size_MHz": 0.181, "highest_NQR_line_MHz": 0.137}, "H17": {"Vzz_1e21_V_per_m2": 2.67, "asymmetry": 0.02, "isotope": "2H", "quadrupole_coupling_size_MHz": 0.185, "highest_NQR_line_MHz": 0.139}, "H18": {"Vzz_1e21_V_per_m2": 2.72, "asymmetry": 0.03, "isotope": "2H", "quadrupole_coupling_size_MHz": 0.188, "highest_NQR_line_MHz": 0.142}, "H19": {"Vzz_1e21_V_per_m2": 2.77, "asymmetry": 0.02, "isotope": "2H", "quadrupole_coupling_size_MHz": 0.191, "highest_NQR_line_MHz": 0.144}, "H20": {"Vzz_1e21_V_per_m2": 2.75, "asymmetry": 0.06, "isotope": "2H", "quadrupole_coupling_size_MHz": 0.19, "highest_NQR_line_MHz": 0.145}, "O": {"Vzz_1e21_V_per_m2": -14.5, "asymmetry": 0.33, "isotope": "17O", "quadrupole_coupling_size_MHz": 9.0, "highest_NQR_line_MHz": 2.64}, "N1": {"Vzz_1e21_V_per_m2": -10.3, "asymmetry": 0.07, "Vzz_axis": "at 76° to its shortest bond (to C)", "isotope": "14N", "quadrupole_coupling_size_MHz": 5.1, "highest_NQR_line_MHz": 3.91}, "N2": {"Vzz_1e21_V_per_m2": -10.1, "asymmetry": 0.07, "Vzz_axis": "at 75° to its shortest bond (to C)", "isotope": "14N", "quadrupole_coupling_size_MHz": 5.0, "highest_NQR_line_MHz": 3.84}}}, "ground_state": {"method": "r²SCAN+rVV10", "program": "dft", "energy_above_hull_meV_per_atom": 94, "magnetic_order": "none"}, "notes_on_the_results": {"notes": ["By Löwdin's projections, N1's p orbital along the axis of Vzz holds 1.65 electrons, and the two across it 1.16 each on average; N2's p orbital along the axis of Vzz holds 1.65 electrons, and the two across it 1.16 each on average. These counts move charge from anions to cations, so they compare only between sites with like neighbours, and to about 0.03 electron. In our tests such counts followed large changes of a gradient, but not always those of about 10%.", "Where the asymmetry is near 1, Vzz's sign and axis say little.", "The remaining notes are on the crystal's structure and ground state.", "Its volume ends 7% smaller than in the measured structure from which it began. The calculation leaves out thermal and zero-point expansion."]}, "run_times": {"this_property": ["r²SCAN+rVV10 single point with electric field gradients (68 atoms, 72 k-points): 23 s on 16 vCPUs (AMD EPYC).", "r²SCAN+rVV10 single point (68 atoms, 72 k-points): 36 s on 16 vCPUs (AMD EPYC).", "Together these used 16 vCPU-minutes."]}}